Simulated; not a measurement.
{"formula": "CaLaMgZn", "space_group": "P4mm", "property": "surface energy and work function", "of": {"face": "(1 0 1)", "terminations": ["Mg, with La at 0.72 Å beneath it as cut", "Ca, with Zn at 0.97 Å beneath it as cut"]}, "method": {"name": "r²SCAN on a slab", "program": "dft", "known_error": "In our r²SCAN tests on four faces of Fe and Ni, work functions were 0.25 to 1.0 eV too low, and Fe's mean surface energy matched measurement; other magnets' are untested."}, "notes": ["The slab was started in the crystal's magnetic order, and no other was tried at the face.", "The surface stress is rough: in our test on one face of a metal, it went from 0.8 to 1.9 N/m with the mesh and the thickness.", "The cut breaks 5.9 Ca–Mg (3.46 Å), 5.9 Ca–Zn (3.16 Å), 5.9 La–Mg (3.55 Å), 5.9 La–Zn (3.23 Å), 3.0 Ca–Ca (3.71 Å), 3.0 Ca–La (3.64 Å), 3.0 La–La (3.71 Å) and 3.0 Mg–Mg (3.71 Å) bonds per nm², for the two new faces together.", "The slab's two sides differ, so its energy and stress are their means, and any pair of numbers is in the order of the terminations.", "The slab is bare and stoichiometric. A learned potential (PET-OMat) chose its cut and starting positions, from which r²SCAN relaxed it, with its middle held. A reconstruction may have been missed, and no other thickness was tried."], "caution": "The crystal's structure or ground state is in some doubt; see the notes after the results.", "structure": {"cell": {"a": 3.708, "c": 8.287}, "sites": [["Ca", "1a", 0, 0, 0], ["La", "1a", 0, 0, 0.4396], ["Mg", "1b", 0.5, 0.5, 0.7277], ["Zn", "1b", 0.5, 0.5, 0.2125]], "relaxed_in": "r²SCAN", "starting_structure": "a calculated one from the Alexandria database", "slab": {"atoms": 16, "thickness_A": 13.5, "surface_cell": {"a": 3.71, "b": 9.08, "gamma": 90.0}}}, "values": {"mean_surface_energy_J_per_m2": 0.88, "work_function_eV": [3.21, 2.87], "mean_tensile_surface_stress_averaged_over_directions_N_per_m": 0.5, "outer_atoms_move_out_from_slab_middle_A": [{"Mg": -0.21}, {"Ca": -0.17}]}, "ground_state": {"method": "r²SCAN", "program": "dft", "energy_above_hull_meV_per_atom": 35, "magnetic_order": "ferromagnetic", "kind_of_order_is_decided_in_this_method": false}, "notes_on_the_results": {"notes": ["Another cut of this face gives 0.87 J/m², as the mean of its two sides.", "The remaining notes are on the crystal's structure and ground state.", "The magnetic order is undecided, since a rougher run with opposed spins, which are slight within the atomic spheres, ended near or below parallel spins and wasn't followed up. DFT often gives a metal weak moments that the real one lacks, so this one's may not be real."]}, "run_times": {"this_property": ["The learned potential PET-OMat, first guess at the structure, which DFT may not use (4 atoms): 11 s on 4 vCPUs (AMD EPYC).", "The learned potential PET-OMat, screening and relaxations of candidate slabs, 3 runs (at most 96 atoms): from 28 s (1 face) to 2.3 min (14 faces) on 16 vCPUs (AMD EPYC), summing to 3.2 min.", "r²SCAN relaxation in a fixed cell, 5 runs (spin-polarised, cell with vacuum): from 36 s (8 atoms, 100 k-points, 4 steps) to 4.6 min (16 atoms, 40 k-points, 6 steps) on 16 vCPUs (Intel Xeon), summing to 18 min.", "r²SCAN single point, 4 runs (spin-polarised): from 84 s to 4.0 min (both of those: 4 atoms, 1,800 k-points) on 4 vCPUs (Intel Xeon), summing to 10 min.", "r²SCAN single point, 5 runs (spin-polarised): from 1.9 min (8 atoms, 1,080 k-points) to 7.8 min (24 atoms, 60 k-points, cell with vacuum) on 16 vCPUs, summing to 22 min.", "Together these used 12 vCPU-hours.", "These runs were for 5 cuts of its faces together."]}}